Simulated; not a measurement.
{"formula": "MgAl2O4", "space_group": "Fd-3m", "property": "relaxed structure and ground state", "method": {"name": "rev-vdW-DF2", "program": "VASP 6.6.1", "in_general": "The crystal is relaxed with density functional theory in VASP, a plane-wave PAW code, using rev-vdW-DF2, a nonlocal van der Waals functional, with spin. DFT starts from a learned potential's guess (PET-MAD or PET-OMat) where that lies near the starting structure, and from the starting structure too where the guess goes far. A few collinear magnetic orders are tried wherever a moment survives, and the relaxation keeps the starting symmetry unless such an order lowers it. All this is at 0 K, for perfectly ordered crystals, without zero-point energy, spin–orbit coupling or a Hubbard U. VASP gives the energies, forces and stresses, and our own optimiser moves the atoms and the cell, with the stress corrected for the finite cutoff."}, "values": {"volume_Å3_per_atom": 9.6, "density_g_per_cm3": 3.51, "formation_energy_eV_per_atom": -3.171, "band_gap_eV": 5.29, "least_direct_gap_eV": 5.3, "magnetic_order": "none"}, "structure": {"origin_choice": 2, "cell": {"a": 8.132}, "sites": [["Mg", "8a", 0.125, 0.125, 0.125], ["Al", "16d", 0.5, 0.5, 0.5], ["O", "32e", 0.2635, 0.2635, 0.2635]], "relaxed_in": "rev-vdW-DF2", "starting_structure": "a measured one from the Crystallography Open Database", "before_relaxation": {"space_group": "Fd-3m", "origin_choice": 2, "cell": {"a": 8.09}, "sites": [["Mg", "8a", 0.125, 0.125, 0.125], ["Al", "16d", 0.5, 0.5, 0.5], ["O", "32e", 0.2633, 0.2633, 0.2633]]}}, "measured": ["Measured at an unlisted temperature: a = 8.090 Å (Finger et al., Physics and Chemistry of Minerals, 1986; COD 9005807). The relaxed volume is 1.6% larger. In the measured cell, the relaxed fractional coordinates put every atom within 0.01 Å of its measured place."], "notes_on_the_results": {"notes": ["Relaxed MgAl₂O₄: space group Fd-3m, 14 atoms in the primitive cell, 9.60 Å³ per atom, 3.51 g/cm³", "Neighbours: Mg has 4 O at 1.95 Å [MgO₄ tetrahedron]. Al has 6 O at 1.93 Å [AlO₆ octahedron, angles 83 to 97°]. O has 3 Al at 1.93 Å and 1 Mg at 1.95 Å. The shortest Al–Al distance is 2.88 Å, Mg–Al 3.37 Å and Mg–Mg 3.52 Å.", "Formation energy: −3.171 eV per atom, from hcp Mg (space group P6_3/mmc), fcc Al (space group Fm-3m) and O₂ molecules.", "Magnetism: no moments survive from a start with parallel spins.", "Band gap (rev-vdW-DF2): 5.29 eV, indirect, from a point near k = (0.24, 0.24, 0.05) to Γ. At their nearest, the two edges' k-points lie 0.26 Å⁻¹ apart. The least direct gap is 5.30 eV, at Γ. Here k is in the reciprocal axes of the conventional cell."]}, "run_times": {"this_calculation": ["VASP, rev-vdW-DF2 single point, 2 runs (14 atoms): 38 s (4×4×4 k-mesh, spin-polarised, light settings) and 38 s (6×6×6 k-mesh) on 16 vCPUs (AMD EPYC).", "The learned potential PET-OMat, finite-difference Hessian to precondition DFT's relaxation (14 atoms): 8 s on 4 vCPUs (AMD EPYC).", "VASP, rev-vdW-DF2 relaxation (14 atoms, 4×4×4 k-mesh, 4 steps): 86 s on 16 vCPUs (AMD EPYC).", "VASP, rev-vdW-DF2 single point with band energies (14 atoms, 4×4×4 k-mesh, bands at 42 k-points): 41 s on 16 vCPUs (AMD EPYC).", "Together these used 55 vCPU-minutes."]}}